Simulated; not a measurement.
{"formula": "Sr2AuGa2", "space_group": "C2/m", "property": "optical response and colour of a metal", "method": {"name": "r²SCAN", "program": "dft", "known_error": "In our tests on 21 metals, its reflectance near 633 nm missed the measured one by 4 percentage points in the median, but by 19 to 28 in copper, TiN and AuAl₂, and in an earlier test by 38 in VN."}, "notes": ["The spectrum is that of independent particles, without local fields or spin–orbit coupling. The free electrons' damping isn't calculated, but taken as 0.1 eV. The transitions between bands are smeared by 0.1 eV, and their lifetimes, which would smooth peaks and dips, are left out.", "A reflectance is a flat surface's at normal incidence, and the colour is that of its mirror reflection in daylight. They and ε are means over polarisations. The film is free-standing and has that mean ε, and the sunlight is AM1.5G. The sphere is far smaller than the wavelength, and a value for a range is a mean over photon energy. The dip is the lowest clear local minimum from 390 to 750 nm, and its place is only rough.", "r²SCAN puts the filled d bands of Au too high, so any transitions from them begin too low, in a true metal by some tenths of an eV.", "The lowest plasmon is taken as the first energy at which ε₁ rises through zero with an ε₂ under 2, or under 5 if that zero is sharp. The strongest peak of energy loss can lie far higher. Over 8 eV ε₁ often grazes zero, so the plasmon can be many eV wide, and another zero could have counted. Its energy hasn't been tested against measurement."], "structure": {"cell": {"a": 11.552, "b": 4.58, "c": 11.585, "beta": 115.65}, "sites": [["Sr", "4i", 0.0971, 0, 0.3883], ["Sr", "4i", 0.2928, 0, 0.8511], ["Au", "4i", 0.4296, 0, 0.1799], ["Ga", "4i", 0.044, 0, 0.921], ["Ga", "4i", 0.3948, 0, 0.3934]], "relaxed_in": "r²SCAN", "starting_structure": "a calculated one from the Alexandria database"}, "values": {"unscreened_plasma_energy_of_free_electrons_eV": 2.9, "least_unscreened_plasma_energy_over_polarisations_eV": 1.71, "polarisation_of_plasmon_and_onset": "in the direction in which the crystal conducts best", "lowest_plasmon_eV": 11.05, "interband_onset_eV": null, "reflectance_percent": {"450 nm": 52, "550 nm": 63, "633 nm": 59, "650 nm": 58}, "permittivity_at_633_nm": {"ε1": -6.3, "ε2": 17}, "dip_in_reflectance": {"wavelength_nm": 390, "reflectance_percent": 28}, "interband_ε2": {"0.5 eV": 68, "0.75 eV": 42, "1 eV": 27, "1.25 eV": 21, "1.5 eV": 19, "2 eV": 16, "3 eV": 3.8, "5 eV": 5.4}, "plasmonic_quality_−ε1/ε2_at_633_nm": 0.38, "colour_CIELAB": {"L*": 83, "a*": -5, "b*": 10, "C*": 11}, "sunlight_absorbed_by_an_opaque_piece_percent": 41, "daylight_through_a_10_nm_film_percent": 36, "width_of_hyperbolic_range_eV": 0.0, "absorption_of_a_small_sphere_in_water_um2_per_um3": {"400 to 700 nm": 35, "700 to 1350 nm": 6.8}, "mean_interband_ε2_from_800_to_2500_nm": 32}, "ground_state": {"method": "r²SCAN", "program": "dft", "energy_above_hull_meV_per_atom": 82, "magnetic_order": "none"}, "notes_on_the_results": {"notes": ["The free electrons' plasma energy is 2.90 eV (3.9 along b, 2.7 at 12° from c and 1.7 at 38° from a). The plasmon is given for light polarised in the direction in which the crystal conducts best. That polarisation's ε₁ first rises through zero at 3.06 eV, but with an ε₂ of 4.9 that is too damped to count as a plasmon. With such a loss a zero counts only if its width is under a fifth of its energy, and this one's width is 1.25 eV. The lowest zero that is sharp, or has little loss, is the plasmon at 11.05 eV.", "Up to 8 eV, the mean ε₂ of the transitions between bands has a local peak of 6.1 at 3.4 eV. For light polarised in the direction in which the crystal conducts best, the ε₂ of the transitions between bands is already over 1 at 0.3 eV, the lowest energy that is looked at, so no onset is given. A clear window, in which it stays under 1 just above the plasmon, is looked for only where the plasmon lies under 5 eV.", "At 633 nm, by axis, ε is −11 + 17i at 8° from c, −5.0 + 19i nearly perpendicular to the bc plane and −3.4 + 14i along b. Depending on the polarisation, the reflectance runs from 53 to 66%, a contrast of 13 points.", "Between 0.5 and 5 eV, a small sphere of it in water absorbs with its most prominent peak at 2.92 eV, where its cross-section for each volume is 67 μm² per μm³ and ε is −3.8 + 3.6i for the polarisation that absorbs most. The sphere's plasmon needs ε₁ near −3.5 and a small ε₂.", "From 3.03 eV to 4.60 eV, ε₁ is negative for one polarisation and positive for another, and that is the widest of several such stretches. But to count as hyperbolic it has to be larger in size than ε₂ in both, and no such range is 0.05 eV wide. Within that stretch it comes nearest at 4.24 eV, where ε is −1.6 + 4.1i at 5° from c and 1.9 + 4.8i nearly perpendicular to the bc plane."]}, "run_times": {"this_property": ["r²SCAN single point with independent-particle optics (10 atoms, 240 k-points, 163 bands, k·p interpolation between the k-points): 76 s on 16 vCPUs (AMD EPYC)."]}}